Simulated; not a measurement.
{"formula": "YCuW2O8", "space_group": "P-1", "property": "large polarons", "method": {"name": "r²SCAN, by Fröhlich's model and Feynman's solution of it, from the band masses, the Born charges and the vibrations at Γ", "program": "dft", "known_error": "In our tests on six simple semiconductors and halides, the electrons' coupling lay within 20% of the value that follows from measurements in five (listed by Devreese, arXiv:cond-mat/0004497) and was half of it in CuCl (whose measured phonon we took from memory), and holes, edges of d or f bands and compounds of Pb, Bi or Po weren't tested."}, "notes": ["Spin–orbit coupling is left out. Where an edge is made of the levels of W, other than s levels, it can change that carrier's mass severalfold, and the other values change with the mass.", "Masses are in electron masses, at the polar phonons' energy from each band edge, and α is the Fröhlich coupling. The model leaves out short-range forces, which can trap a carrier whatever its α.", "Here k is in the reciprocal vectors of the cell that is given.", "The remaining notes are on the crystal's structure and ground state.", "A real form can lie above another if it is made at high pressure or temperature. DFT can also misrank two forms, as r²SCAN puts rutile above anatase, and hcp Co above bcc.", "r²SCAN binds monovalent Cu in oxides too weakly against divalent Cu and the metal, by about 0.1 eV for each Cu atom in our test against measurement. So it makes Cu₂O unstable against CuO and Cu, though the real one is stable.", "r²SCAN puts Cu's and Ag's filled d levels too high, so such a compound's gap is typically 0.8 to 1.5 eV too narrow, and can close."], "caution": "Some of these results are doubtful; see the notes after them.", "structure": {"cell": {"a": 4.999, "b": 6.013, "c": 6.038, "alpha": 109.62, "beta": 91.91, "gamma": 113.13}, "sites": [["Y", "1a", 0, 0, 0], ["Cu", "1f", 0.5, 0, 0.5], ["W", "2i", 0.2439, 0.4799, 0.6714], ["O", "2i", 0.007, 0.255, 0.7868], ["O", "2i", 0.0323, 0.6935, 0.6685], ["O", "2i", 0.457, 0.2958, 0.5242], ["O", "2i", 0.4906, 0.2662, 0.0717]], "relaxed_in": "r²SCAN", "starting_structure": "a calculated one from the Materials Project"}, "values": {"electron_frohlich_coupling": 3.33, "electron_polaron_binding_meV": 180, "electron_polaron_mass_m_e": 3.9, "hole_frohlich_coupling": 4.36, "hole_polaron_binding_meV": 241, "hole_polaron_mass_m_e": 11, "mean_longitudinal_polar_phonon_meV": 52}, "ground_state": {"method": "r²SCAN", "program": "dft", "energy_above_hull_meV_per_atom": 21, "magnetic_order": "none"}, "notes_on_the_results": {"notes": ["ε∞ is 5.06 and ε₀ is 17.2, and 1/ε∞ − 1/ε₀, as a mean over directions, is 0.139. The longitudinal polar modes that screen most lie between 22 and 112 meV. One mean stands for them only roughly.", "Electrons, at a point near k = (0.15, −0.5, 0.52): the conductivity mass is 1.7, and α uses ⟨√m⟩² = 1.9. Summed over the polar modes, α is 3.33, and with a mean phonon of 52 meV the length √(ħ/2mω) is 6.3 Å. The polaron is bound by 180 meV, and its mass is 3.9. With the band's anisotropy, the coupling adds to the polaron's mass, to first order, as α = 3.77 would in a round band. By direction and band, the masses run from about 1.0 to 6.0 or more, so one mass stands for them only roughly.", "Holes, at the zone-boundary point k = (0.5, −0.5, 0): the conductivity mass is 3.5, and α uses ⟨√m⟩² = 3.2. Summed over the polar modes, α is 4.36, and with a mean phonon of 52 meV the length √(ħ/2mω) is 4.8 Å. The polaron is bound by 241 meV, and its mass is 11. By direction and band, the masses run from about 1.9 to 6.5 or more, so one mass stands for them only roughly. So heavy a carrier, with so short a length, may really be a small polaron, which this model doesn't describe. The band is no ellipsoid, and by a rough estimate its warping could change the polaron's mass by a tenth to a fifth.", "Each band within 0.12 eV of an edge is calculated out to 0.4 Å⁻¹ from it, and interpolated smoothly between the calculated directions. The conductivity mass is from the carriers' mean squared speed in those bands, by Boltzmann's weights. Their kT is set to two fifths of the phonons' energy, so that a parabolic band's current would be carried at that energy.", "For the coupling and the range of masses, a band is taken as a parabola in each direction, which understates α and the polaron's mass where it flattens further out. Where it doesn't reach the phonons' energy, the parabola is fitted where it comes nearest to that, and is rough. In the coupling, a split-off band counts by its Boltzmann factor at 300 K, or is left out if it's over 0.04 eV away and flat in some direction. A polaron's mass is the conductivity mass times the factor that Feynman's whole solution gives for the ellipsoid that best fits its band.", "With so narrow a calculated gap, ε∞ and a light band's mass can be far off, and the polarons' values with them.", "The remaining notes are on the crystal's structure and ground state.", "Another structure of this formula, a measured one (COD 2002699) in space group P2/c, lies 6 meV per atom below the crystal."]}, "run_times": {"this_property": ["r²SCAN DFPT Γ-point phonons, permittivity and Born charges with their ground state (12 atoms, 120 k-points, further k-points of its own for the field's response): 53 s on 16 vCPUs (AMD EPYC).", "r²SCAN single point with band energies, 2 runs (12 atoms, 64 k-points): 7 s (bands at 189 k-points) and 10 s (bands at 393 k-points) on 16 vCPUs (AMD EPYC).", "r²SCAN single point with band energies (12 atoms, 64 k-points, bands at 1 k-point): 9 s on 4 vCPUs (AMD EPYC).", "Together these used 19 vCPU-minutes."]}}